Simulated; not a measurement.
{"formula": "YCo3", "space_group": "R-3m", "property": "phonon-limited electrical resistivity", "method": {"name": "An attempt at harmonic phonons and their coupling to each spin's electrons by linear response in PBEsol, without spin–orbit coupling", "program": "dft", "known_error": "It leaves out magnons and disorder of the spins, and in our tests it gave 0.24 to 0.79 times the measured resistivities of seven magnets that are ordered at 300 K, and Fe's current a polarisation of 21%, against 77% measured in a film (arXiv:2412.20531)."}, "notes": ["It's in PBEsol since we don't run r²SCAN's linear response on magnets.", "The remaining notes are on the crystal's structure and ground state.", "r²SCAN puts the magnetic metals Cr, Fe and Co too low in energy beside many of their compounds, so one that has been made can seem unstable, most of all where that element is among its competing phases.", "r²SCAN can give a metal moments that are too large, or that the real one lacks, and can choose the wrong order."], "structure": {"cell": {"a": 5.036, "c": 24.078}, "sites": [["Y", "3a", 0, 0, 0], ["Y", "6c", 0, 0, 0.142], ["Co", "3b", 0, 0, 0.5], ["Co", "6c", 0, 0, 0.3276], ["Co", "18h", 0.1737, 0.8263, 0.2531]], "relaxed_in": "r²SCAN", "starting_structure": "a measured one from the Crystallography Open Database"}, "values": {"resistivity_300K_microohm_cm": null}, "ground_state": {"method": "r²SCAN", "program": "dft", "energy_above_hull_meV_per_atom": 42, "magnetic_order": "ferromagnetic"}, "notes_on_the_results": {"notes": ["No value is given. In PBEsol it has an imaginary harmonic phonon, of 4.7i meV at q = (0, 0.5, 1) in the reciprocal axes of the cell that is given. In this magnetic order the crystal may distort, or be held by its atoms' own motion, or the functional may be wrong. A mode this small can also come from too few k-points. In that phonon, Co has 84% of the atoms' mean square displacement and Y 16%. That displacement is 91% in the plane of a and b. Of the mean square motion between Co and its nearest neighbours (Co), 7% is along the bonds and the rest across them. The run stops at the first phonon past about 2.5i meV, so any that it hadn't reached may be more strongly imaginary. For the linear response, the crystal was first relaxed again in PBEsol, where its volume is 5.8% smaller, its cell's proportions change by 3% and its atoms move by up to 0.16 Å. The moments within its atoms' spheres are 26% below the ground state's, and its net moment is 3.34 μB per formula unit, against the ground state's 4.03."]}, "run_times": {"this_property": ["PBEsol single point, 2 runs (12 atoms, spin-polarised): 11 s (64 k-points) and 46 s (500 k-points) on 4 vCPUs (Intel Xeon).", "PBEsol relaxation (12 atoms, 256 k-points, spin-polarised, 6 steps): 25 s on 16 vCPUs (Intel Xeon).", "PBEsol DFPT electron–phonon coupling with its ground state and Boltzmann resistivity, stopped early after an imaginary phonon (12 atoms, 128 k-points, 16-point q-mesh, spin-polarised): 26 min on 60 vCPUs (Intel Xeon).", "Together these used 26 vCPU-hours."]}}